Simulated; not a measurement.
{"formula": "ScPd3Ga2", "space_group": "P-3m1", "property": "plasma frequency and Fermi velocity", "method": {"name": "r²SCAN", "program": "The DFT code and BoltzTraP2 26.3.1", "known_error": "In our tests on 28 metals, its plasma frequencies missed the measured ones by 13% in the median and were mostly too high, most of all in the magnets Fe and FeSn, at 1.7 and 2.6 times the measured."}, "notes": ["BoltzTraP2 interpolated the bands from 303 irreducible k-points. The sums over the Fermi surface are at 300 K, without spin–orbit coupling. The plasma frequency is Drude's, unscreened. All electrons are taken to have one mean free path λ, which isn't calculated. Correlations that make electrons heavier are left out."], "caution": "The crystal's structure or ground state is in some doubt; see the notes after the results.", "values": {"plasma_frequency_eV": 5.4, "rms_fermi_velocity_1e5_m_per_s": 6.63, "resistivity_times_mean_free_path_1e-16_ohm_m2": 11.5, "lowest_plasma_frequency_eV": 4.53, "highest_plasma_frequency_eV": 5.79, "resistivity_times_mean_free_path_along_best_axis_1e-16_ohm_m2": 10.0, "resistivity_times_mean_free_path_along_worst_axis_1e-16_ohm_m2": 16.4}, "structure": {"cell": {"a": 4.43, "c": 10.942}, "sites": [["Sc", "2d", "1/3", "2/3", 0.1712], ["Pd", "2c", 0, 0, 0.272], ["Pd", "2d", "1/3", "2/3", 0.4275], ["Pd", "2d", "1/3", "2/3", 0.922], ["Ga", "1a", 0, 0, 0], ["Ga", "1b", 0, 0, 0.5], ["Ga", "2d", "1/3", "2/3", 0.6734]], "relaxed_in": "r²SCAN", "starting_structure": "a calculated one from the Alexandria database"}, "ground_state": {"method": "r²SCAN", "program": "dft", "energy_above_hull_meV_per_atom": 44, "magnetic_order": "none"}, "notes_on_the_results": {"notes": ["The plasma frequency is 5.79 eV in the ab plane and 4.53 along c, with a root mean square of 5.40. On their own k-mesh, these sums have 0.39 states per eV and atom at the Fermi level.", "The resistivity times λ is 10.0 × 10⁻¹⁶ Ω m² in the ab plane and 16.4 along c, with a harmonic mean of 11.5.", "The remaining notes are on the crystal's structure and ground state.", "The crystal lies 44 meV per atom above another structure of this formula, one built by analogy with a form of YPd₃Ga₂, in space group P6_3/mmc."]}, "run_times": {"this_property": ["r²SCAN single point with band energies (12 atoms, 243 k-points, bands at 60 k-points): 23 s on 4 vCPUs (AMD EPYC).", "r²SCAN single point with band energies, 4 runs (12 atoms, 243 k-points): from 10 s (bands at 119 k-points) to 21 s (bands at 320 k-points) on 16 vCPUs (AMD EPYC), summing to 63 s.", "BoltzTraP2, band interpolation and Boltzmann transport, 3 runs (12 atoms, 7 bands): from 6 s (60 irreducible k-points) to 7 s (303 irreducible k-points) on 4 vCPUs (AMD EPYC), summing to 19 s.", "Together these used 20 vCPU-minutes."]}}